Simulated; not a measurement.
{"formula": "SrPaUS6", "space_group": "P-31c", "property": "magnetic ground state among collinear orders", "method": {"name": "r²SCAN+rVV10", "program": "dft", "known_error": "On compounds of Ce, Yb and the actinides in our tests, it told rightly whether a magnet has a net moment or is an antiferromagnet in 29 of 41, and gave moments to 30 of 43 that have no magnetic order. Its competing phases and elements may have used any of our builds. Put on one zero, their energies agreed within 0.13 meV per atom in nine of ten, but about one magnetic run in fifty ended in another state."}, "notes": ["The moments are spins alone, and a site's is that within a sphere whose radius is about 0.4 of its atom's shortest bond.", "The values with spin–orbit coupling rest on a further run, with no atom moved and the spins started along c. All the others leave it out. A small change in an actinide's spin doesn't show that the coupling matters little.", "Few compounds of Pa have been made, so a missing competing phase is likelier than usual.", "A partly filled 5f shell has several states in r²SCAN, and a calculation can end in one that is up to 0.1 eV per atom above the lowest, with another gap and another ranking of the magnetic orders.", "The moments on uranium are the spins alone, without the orbital moment, which opposes the spin and is usually as large or larger. The real moments on uranium, and their order, may be quite different, or they may vanish.", "This is the lowest state found from seven collinear starts.", "r²SCAN puts the filled 5f levels of uranium too high and the empty ones too low, so the real gap may be much wider than r²SCAN's.", "With spin–orbit coupling a gap in r²SCAN+rVV10 is usually too narrow, so it needn't be nearer the real one than the gap without."], "caution": "Some of these results are doubtful; see the notes after them.", "structure": {"cell": {"a": 6.921, "c": 12.209}, "sites": [["Sr", "2b", 0, 0, 0], ["Pa", "2c", "1/3", "2/3", 0.25], ["U", "2d", "2/3", "1/3", 0.25], ["S", "12i", 0.0028, 0.3704, 0.6319]], "relaxed_in": "r²SCAN+rVV10", "starting_structure": "a calculated one from the Alexandria database"}, "values": {"magnetic_order": "ferromagnetic", "kind_of_order_is_decided_in_this_method": false, "net_moment_μB_per_formula_unit": 1.0, "magnetisation_T": 0.046, "site_moments_μB": {"U": 1.17, "S": -0.04}, "with_spin_orbit": {"sizes_of_spin_moments_μB": {"U": 1.06}, "net_spin_moment_μB_per_formula_unit": 0.92}, "without_it_on_the_same_k_points": {"sizes_of_spin_moments_μB": {"U": 1.17}, "net_spin_moment_μB_per_formula_unit": 1.0}}, "ground_state": {"method": "r²SCAN+rVV10", "program": "dft", "energy_above_hull_meV_per_atom": 45}, "notes_on_the_results": {"notes": ["The lowest orders that were compared lie within 1 meV per magnetic atom of each other, so in this method the crystal would order only below about 10 K, if at all, unless other pairs of spins couple more strongly.", "The magnetic order is undecided, since the lowest states are too close to rank with confidence. One of them has opposed spins and no net moment, and the values are for another."]}}